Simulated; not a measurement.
{"formula": "CoO", "space_group": "R-3m", "property": "sound speeds, the Debye temperature, and rough estimates of the thermal conductivity", "method": {"name": "Christoffel's equation for sound, starting from the crystal as relaxed in optB88-vdW", "program": "VASP 6.6.1", "run_in": "optB88-vdW", "by_quantity": ["Debye temperature, longitudinal speed of sound, transverse speed of sound: optB88-vdW, from the elastic constants"], "in_general": "The elastic constants, from strained cells in the ground state's own method, give the speeds and the Debye temperature. Cahill's model gives the conductivity of a glass, and Slack's formula a rough one for the crystal, with no scattering calculated and the anharmonicity guessed from Poisson's ratio. In our test on 51 measured crystals, with r²SCAN's elastic constants, Slack's was typically off by a factor of 2.6, either way. The ground state's own program gives the stresses. Our own scripts fit the elastic constants to them, and apply the published formulas.", "caveats": ["The ground state's runs didn't search the filling of the open d or f shell, so a state of lower energy, perhaps with a gap, may have been missed."]}, "values": {"longitudinal_sound_speed_of_a_polycrystal_in_km/s": 6.63, "shear_sound_speed_of_a_polycrystal_in_km/s": 3.34, "Debye_mean_of_the_sound_speeds_in_km/s": 3.71, "highest_sound_speed_in_any_direction_in_km/s": 7.5, "lowest_sound_speed_in_any_direction_in_km/s": 2.9, "acoustic_impedance_of_a_polycrystal_in_MRayl": 45.0, "Debye_temperature_from_the_elastic_constants_in_K": 527, "least_lattice_thermal_conductivity_at_300_K_by_Cahill's_model_in_W/(m_K)": 1.35, "lattice_thermal_conductivity_at_300_K_by_Slack's_formula_in_W/(m_K)": null}, "structure": {"cell": {"a": 2.823, "c": 7.968}, "sites": [["Co", "3a", 0, 0, 0], ["O", "3b", 0, 0, 0.5]], "relaxed_in": "optB88-vdW", "starting_structure": "a measured one from the Crystallography Open Database"}, "notes_on_the_results": {"notes": ["Sound, from the elastic constants by VASP's optB88-vdW: in a polycrystal 6.63 km/s lengthwise and 3.34 in shear, from a bulk modulus of 198 GPa, a shear modulus of 75.6 GPa and a density of 6.79 g/cm³. Its acoustic impedance is 45.0 MRayl.", "The three waves' speeds in km/s are 6.17, 3.95 and 2.90 along a; 7.50, 3.72 and 3.72 along c. Over all directions they range from 2.90 to 7.50.", "Debye temperature: 527 K, from a mean speed of 3.71 km/s, which is over the single crystal's directions and weights the slowest waves most.", "Cahill's model gives 1.35 W/(m K) at 300 K for the conductivity that its lattice would have as a glass, which is roughly the least that it could have.", "In optB88-vdW it is a metal, whose electrons carry and scatter heat, so Slack's estimate is left out."]}, "run_times": {"this_calculation": ["The learned potential PET-OMat, finite-difference Hessian to precondition DFT's relaxation, 5 runs (4 atoms): 1 s each on 4 vCPUs, summing to 5 s.", "VASP, optB88-vdW relaxation in a fixed cell for the elastic constants, 5 runs (4 atoms, 26×26×26 k-mesh, spin-polarised, 1 step): 15 min to 1.7 h each on 16 vCPUs, summing to 6.2 h.", "Together these used 99 vCPU-hours."]}}